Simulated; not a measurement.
{"material": "amorphous Al₇₇Ti₁₄Hf₉ oxide", "nominal_atomic_percent": {"Al": 29.45, "Hf": 3.44, "O": 61.76, "Ti": 5.35}, "how_its_cells_were_made": "The learned potential PET-MAD-S 1.6 cooled 6 melts of about 102 atoms (starting temperature 3100 to 3700 K) at 69 to 82 K/ps, with its pressure corrected to DFT's, to 45% of their starting temperature, and then to 300 K in a few ps. VASP, in r²SCAN+rVV10 without spin, then relaxed each glass's atoms and volume at 0 K. Springs kept the hot anions from pairing. So fast a quench leaves more disorder than a real glass has, and the composition may really crystallise or unmix.", "cell": "Number 5 of 6. One cell's values scatter about the glass's.", "atoms_in_the_cell": {"Al": 30, "Hf": 4, "O": 63, "Ti": 5}, "structure": {"method": "A learned potential's quench, last relaxed in r²SCAN+rVV10 by our DFT code.", "cubic_cell_side_angstrom": 10.262, "positions_angstrom": {"Al": [[9.12, 3.6, 3.26], [0.69, 0.2, 1.06], [8.37, 9.26, 5.54], [5.64, 7.76, 5.11], [0.95, 7.74, 0.61], [1.46, 5.69, 2.66], [4.27, 2.11, 7.92], [3.95, 0.67, 1.92], [7.27, 6.47, 9.27], [6.65, 3.79, 4.56], [6.3, 3.89, 9.55], [8.02, 4.4, 6.91], [9.76, 2.6, 5.8], [4.4, 6.92, 9.63], [4.43, 3.87, 1.94], [3.17, 9.73, 9.43], [5.9, 0.74, 6.2], [3.66, 7.75, 2.52], [9.93, 6.58, 7.97], [6.21, 9.48, 0.44], [9.63, 5.05, 0.32], [8.32, 6.85, 3.96], [8.24, 2.3, 1.17], [6.67, 1.13, 3.49], [0.59, 10.11, 7.2], [3.89, 10.23, 4.51], [5.05, 5.23, 7.19], [1.28, 1.38, 3.55], [9.12, 8.82, 9.38], [2.36, 1.8, 6.02]], "Hf": [[2.93, 7.67, 7.13], [1.89, 4.56, 8.02], [7.86, 1.13, 8.35], [6.4, 6.38, 1.84]], "O": [[9.25, 0.9, 1.42], [2.14, 9.5, 7.73], [5.3, 9.49, 5.3], [8.5, 3.77, 5.02], [3.13, 6.1, 8.55], [4.18, 6.84, 1.11], [10.13, 9.16, 5.85], [5.06, 4.05, 3.65], [7.57, 9.83, 9.67], [8.09, 10.21, 4.05], [5.64, 6.1, 8.71], [1.87, 7.48, 2.58], [7.43, 5.4, 3.43], [2.62, 8.28, 5.2], [5.88, 1.28, 7.9], [9.59, 10.2, 8.38], [6.41, 4.65, 6.15], [7.5, 2.62, 2.79], [0.65, 1.41, 6.45], [2.91, 4.64, 2.45], [7.28, 2.42, 9.98], [4.87, 1.09, 3.39], [10.01, 7.28, 4.26], [2.4, 2.76, 4.48], [8.64, 2.68, 7.24], [7.52, 10.25, 6.66], [1.96, 9.23, 0.42], [2.14, 0.37, 4.73], [9.09, 5.83, 6.51], [0.0, 5.05, 8.89], [0.88, 1.41, 10.01], [4.11, 2.35, 1.18], [8.38, 7.49, 8.41], [7.59, 4.74, 8.62], [9.76, 8.85, 0.86], [6.87, 0.04, 1.92], [2.6, 2.75, 7.51], [4.55, 9.94, 0.55], [3.43, 1.19, 9.19], [0.63, 6.03, 1.08], [10.08, 2.22, 3.99], [0.03, 4.91, 3.49], [4.98, 3.69, 8.38], [4.07, 1.22, 6.2], [6.51, 1.99, 5.07], [1.21, 6.47, 6.9], [7.88, 7.82, 2.53], [0.66, 3.97, 6.23], [5.73, 4.59, 0.91], [6.34, 7.7, 0.23], [2.2, 3.95, 9.9], [2.05, 1.25, 1.94], [3.54, 9.42, 2.93], [4.75, 6.95, 6.38], [0.41, 7.73, 9.14], [5.15, 7.22, 3.45], [7.44, 7.76, 5.21], [2.06, 5.74, 4.48], [9.36, 3.64, 1.39], [8.07, 5.91, 0.54], [0.39, 9.88, 3.01], [4.09, 8.4, 8.75], [3.62, 4.64, 6.25]], "Ti": [[8.59, 9.59, 2.35], [0.34, 5.5, 5.32], [2.39, 2.27, 0.1], [3.3, 4.35, 4.49], [1.1, 8.64, 4.27]]}}, "density": {"method": "The volume that VASP's r²SCAN+rVV10 gave after the learned potential's quench.", "known_error": "It was 4% from the measured density (root mean square) in 45 oxide glasses and dense films.", "g_per_cm3": 4.26}, "thermal_conductivity": {"method": "Calculated by the harmonic theory of Allen and Feldman, in r²SCAN+rVV10 without spin, by our plane-wave PAW DFT code. That relaxed the cell's atoms again at its volume, to 0.003 eV/Å, and found its force constants by perturbation theory, at 500 eV and Γ. They were interpolated to 4×4×4 wavevectors, with the long-ranged forces of the Born charges. A mode's diffusivity sums its couplings to the others by the heat flux, and we gave that sum's delta function a Gaussian's standard deviation of 1.4 meV, which is four spacings of the lower half of the modes. The modes have Bose–Einstein statistics, and the structure is frozen at every temperature. Anharmonicity, the long free paths of sound waves, any electrons' heat and a film's interfaces are left out.", "known_error": "It usually reads low, and it failed its check on films. For about 55 bulk oxide glasses at room temperature, it gave a median 0.8 of the measured value, and 0.65 to 1.1 for eight in ten. About a quarter of those were measured as diffusivities, which we multiplied by our own heat capacities. For 19 oxide and nitride films the median was 0.8 too, but that range was 0.5 to 1.6, and it predicted the changes between one laboratory's films no better than assuming none. In–Zn and In–Ga–Zn oxides read 0.45 to 0.75, and no oxide of Hf or Zr could be checked. Other temperatures are nearly unchecked, and the cold values can be much lower still, as Si₃N₄'s was at 100 K.", "at_300_k_w_per_m_k": 1.32, "along_x_y_and_z_at_300_k_w_per_m_k": [1.31, 1.28, 1.37], "by_temperature_w_per_m_k": {"100 K": 0.482, "150 K": 0.778, "200 K": 1.01, "250 K": 1.19, "300 K": 1.32, "400 K": 1.49, "500 K": 1.59, "600 K": 1.65}}, "dielectric_response": {"method": "Perturbation theory in r²SCAN+rVV10 by our DFT code, on a shifted 2×2×2 mesh, with the ions' part from the harmonic modes at Γ. One soft mode can dominate that part in a cell.", "known_error": "These weren't themselves checked against measurements. In 356 oxide cells both constants were a median 2% above those of a method in VASP, whose static constant erred by about 25% against measured oxides. That one was 1.6 to 1.8 times too high for five of nine films with much La or Zr, and only 0.4 to 0.6 of the four highest measured constants, those of Nb₂O₅, SrTa₂O₆, LaLuO₃ and a bismuth borate.", "electronic_dielectric_constant": 3.43, "static_dielectric_constant": 12.2, "mean_born_charges_e": {"Al": 2.92, "Hf": 4.79, "O": -2.04, "Ti": 4.33}}, "run_times": ["r²SCAN+rVV10 relaxation, perturbation theory with a field and Allen–Feldman sums in our DFT code (102 atoms): 388 s on 16 vCPUs (AMD EPYC)."]}